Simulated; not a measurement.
{"material": "Pbcn Mo₂C(111) on Pbcn W₂C(111)", "family": "joints between two conductors", "design": {"substrate": "W2C", "film": "Mo2C", "fit": 1}, "method": "One abrupt interface between two stoichiometric slabs in vacuum, at 0 K, with the film strained to the substrate. Indices are on the axes of each space group's standard setting. Each crystal was relaxed beforehand in r²SCAN+rVV10 in VASP. The learned potential PET-MAD ranked its faces and endings, and with D3 chose the arrangement, and but for magnetic metals and some other magnets set the film's thinning and inner displacements and each slab's far face, which DFT holds as they are. r²SCAN+rVV10 in our DFT code (PAW, 480 eV, dipole correction) relaxed up to 6 Å on each side of the interface, and the same atoms of each slab alone, for up to three pairs of endings. The values are those of the pair with the highest work of separation less the cost of its two cuts, which is the potential's less what the bare slabs gain in DFT.", "check_against_measurements": {"summary": "The works were compared with published values for 30 pairs. The 6 pairs of solid elements, whose values rest on estimated surface energies, were 0.27 J/m² off (root mean square), but the 24 of a metal on a carbide, nitride or boride, mostly measured as liquid drops and then raised by 28% (the median by which the solid metals' calculated surface energies exceed their liquids' measured surface tensions), were 1.3 J/m² too high on average, and their differences hardly beat predicting none (1.15 against 1.26 J/m²). The work functions of 41 faces, nearly all of elements, were 0.31 eV off, and 0.11 eV too low on average. Works between other compounds, and the distance, are unchecked. About a fifth of the library was added after this comparison: most of its magnets, ordered alloys and semimetals, every crystal of over 24 atoms, and those with Pr, Nd or a noble gas.", "properties": {"work of separation": {"bar": "missed, with an error in a change of 1.18 J/m², against a bar of 0.45 and 1.44 for predicting no change", "least_change_taken_as_resolved": "1.45 J/m²"}, "contact potential": {"bar": "missed, with an error in a change of 0.41 eV, against a bar of 0.30 and 0.82 for predicting no change", "least_change_taken_as_resolved": "0.45 eV"}}}, "warnings": ["Nothing tests how far the two crystals would react in time, or whether this interface could be grown. Other faces, endings or oxygen contents can give very different values."], "substrate": {"formula": "W2C", "space_group": "Pbcn", "lattice_lengths_A": [4.705, 6.063, 5.194], "face": "(111)", "cells_in_the_ending": 1, "outer_planes_before_relaxing": "W₂, W₂ at 0.9 Å, WC₂ at 1.3 Å, WC₂ at 1.9 Å", "on_the_relaxed_bare_face": "each element's outermost atom lies at a depth of 0.0 Å for W and 0.8 Å for C", "bare_work_function_eV": 4.44}, "film": {"formula": "Mo2C", "space_group": "Pbcn", "lattice_lengths_A": [4.721, 6.046, 5.207], "face": "(111)", "cells_in_the_ending": 1, "outer_planes_before_relaxing": "Mo₂, Mo₂ at 0.9 Å, MoC₂ at 1.3 Å, MoC₂ at 2.0 Å", "on_the_relaxed_bare_face": "each element's outermost atom lies at a depth of 0.0 Å for Mo and 0.9 Å for C", "note": "The lattice lengths are the unstrained crystal's, and the bare levels the strained film's.", "bare_work_function_eV": 4.14}, "fit": "1 cell of Mo₂C(111) on 1 of W₂C(111), with [10-1] along [10-1], in 49.0 Å² and 96 atoms; the film is strained by +0.1% and −0.3% in the plane and +0.2% along its normal", "values": {"work_of_separation_J_per_m2": 6.91, "shortest_distance_across_A": 2.09, "contact_potential_eV": -0.3}, "standard_errors": {"work_of_separation_J_per_m2": 0.16, "contact_potential_eV": 0.04}, "definitions": {"work_of_separation_J_per_m2": "The energy to part the interface into two relaxed slabs, with the film still strained.", "shortest_distance_across_A": "The shortest distance between an atom of the substrate and one of the film.", "contact_potential_eV": "The film's work function less the substrate's, on the bare faces that join.", "standard_errors": "Rough allowances for tied endings, a field in a slab, charge in r²SCAN's bands or a semimetal's gap on the k-mesh. They aren't statistical, and leave out the method's own error."}, "search": ["the learned potential PET-MAD, with D3's dispersion, relaxed 126 placings of 9 pairs of endings, and has a work of separation of 6.85 J/m² for this one", "W₂C ends, before relaxing and in one cell of its face, in W₂, W₂ at 0.9 Å, WC₂ at 1.3 Å, WC₂ at 1.9 Å", "Mo₂C ends, before relaxing and in one cell of its face, in Mo₂, Mo₂ at 0.9 Å, MoC₂ at 1.3 Å, MoC₂ at 2.0 Å"], "other_endings": ["in the same DFT with Mo₂C ending in Mo₂, MoC₂ at 0.6 Å, MoC₂ at 1.2 Å, Mo₂ at 1.6 Å, which ranks 0.32 J/m² behind: contact potential −0.23 eV and work of separation 6.59 J/m², with a bare work function of 4.21 eV for Mo₂C and C–W nearest across (its joined cell's furthest atom, of Mo, moved 0.03 Å)", "in the same DFT with W₂C ending in W, W₂ at 0.7 Å, WC₂ at 1.1 Å, WC₂ at 1.7 Å (the cut goes through a plane of W₂, and leaves it partly filled, with W) and Mo₂C ending in Mo, Mo₂ at 0.6 Å, MoC₂ at 1.1 Å, MoC₂ at 1.7 Å (the cut goes through a plane of Mo₂, and leaves it partly filled, with Mo), which ranks 0.54 J/m² behind: contact potential −0.27 eV and work of separation 6.32 J/m², with a bare work function of 4.27 eV for W₂C, a bare work function of 4.00 eV for Mo₂C and C–W nearest across (its joined cell's furthest atom, of Mo, moved 0.02 Å)", "another pair of endings ties with the first, in this ranking or in the potential's alone, so its values could have come first"], "bonding": "shortest distance across 2.09 Å (C–W, the film's atom first); contacts within 1.17 times their covalent radii and 0.7 Å of both atoms' shortest: C–W 4.1 per nm² at 2.09–2.10 Å, Mo–C 4.1 per nm² at 2.09–2.11 Å, Mo–W 10.2 per nm² at 2.81–2.91 Å", "structure": {"cell_A": [[7.008, 0.0, 0.0], [-3.158, 6.994, 0.0], [0.0, 0.0, 36.0]], "symbols": "W W C C W W C C W W W W W W C C W W C C W W W W W W C C W W C C W W W W W W C C W W C C W W W W Mo Mo C C Mo Mo C C Mo Mo Mo Mo Mo Mo C C Mo Mo C C Mo Mo Mo Mo Mo Mo C C Mo Mo C C Mo Mo Mo Mo Mo Mo C C Mo Mo C C Mo Mo Mo Mo", "substrate_atoms": 48, "positions_from_the_learned_potential_A": [[1.75, 3.14, 6.6], [4.01, 1.18, 6.8], [0.43, 4.69, 6.68], [1.95, 1.04, 6.53], [-0.05, 0.94, 7.19], [-0.97, 6.05, 7.33], [5.49, 2.45, 7.35], [3.95, 5.86, 7.34], [1.88, 5.85, 7.69], [4.03, 3.86, 7.93], [-0.13, 3.54, 8.44], [2.16, 1.66, 8.75], [5.04, 1.38, 9.31], [4.08, 6.45, 9.53], [3.6, 2.84, 9.74], [2.0, 6.29, 9.74], [-0.09, 6.16, 9.94], [2.17, 4.26, 10.3], [1.66, 0.64, 10.53], [0.09, 4.14, 10.5], [5.01, 4.03, 10.74], [0.2, 2.1, 10.99], [3.11, 1.78, 11.53], [2.12, 6.92, 11.76], [-1.97, 6.61, 12.3], [0.24, 4.68, 12.54], [-0.28, 1.05, 12.76], [-1.85, 4.55, 12.77], [3.06, 4.43, 12.97], [5.32, 2.51, 13.3], [1.65, 5.89, 13.54], [3.23, 2.4, 13.54], [1.14, 2.26, 13.75], [3.35, 0.34, 14.01], [6.27, 0.01, 14.56], [-1.75, 5.17, 14.78], [1.17, 4.85, 15.3], [3.38, 2.95, 15.57], [-0.28, 6.31, 15.79], [1.29, 2.8, 15.8], [-0.81, 2.67, 16.01], [1.45, 0.77, 16.32], [4.79, 4.14, 16.55], [6.37, 0.64, 16.55], [4.29, 0.53, 16.8], [3.33, 5.57, 17.08], [-0.74, 5.26, 17.56], [1.44, 3.45, 17.8], [4.05, 3.31, 29.47], [1.78, 5.32, 29.29], [5.37, 1.77, 29.33], [3.86, 5.43, 29.46], [-1.15, 5.52, 28.85], [-0.19, 0.42, 28.69], [0.35, 4.01, 28.71], [1.89, 0.6, 28.64], [3.95, 0.59, 28.31], [1.81, 2.64, 28.12], [-1.08, 2.93, 27.61], [3.67, 4.8, 27.29], [0.79, 5.07, 26.77], [1.76, 0.01, 26.5], [2.23, 3.61, 26.32], [3.83, 0.15, 26.3], [5.92, 0.31, 26.11], [3.67, 2.18, 25.73], [4.16, 5.82, 25.53], [5.74, 2.34, 25.56], [0.8, 2.44, 25.31], [-1.4, 4.37, 25.04], [2.7, 4.68, 24.55], [0.54, 6.54, 24.29], [-2.4, 6.84, 23.77], [5.58, 1.79, 23.52], [-0.93, 5.42, 23.28], [0.64, 1.91, 23.29], [2.72, 2.06, 23.11], [0.49, 3.94, 22.77], [4.15, 0.59, 22.53], [2.56, 4.08, 22.53], [4.63, 4.2, 22.31], [2.43, 6.14, 22.03], [-0.48, 6.47, 21.52], [0.53, 1.31, 21.25], [4.6, 1.61, 20.76], [2.41, 3.54, 20.5], [6.06, 0.18, 20.28], [4.48, 3.67, 20.29], [-0.45, 3.84, 20.06], [4.31, 5.7, 19.73], [0.97, 2.38, 19.52], [-0.62, 5.87, 19.53], [1.47, 5.99, 19.27], [2.43, 0.93, 18.97], [-0.5, 1.24, 18.55], [4.31, 3.06, 18.29]], "relaxed_positions_A": [[1.75, 3.14, 6.6], [4.01, 1.18, 6.8], [0.43, 4.69, 6.68], [1.95, 1.04, 6.53], [-0.05, 0.94, 7.19], [-0.97, 6.05, 7.33], [5.49, 2.45, 7.35], [3.95, 5.86, 7.34], [1.88, 5.85, 7.69], [4.03, 3.86, 7.93], [-0.13, 3.54, 8.44], [2.16, 1.66, 8.75], [5.04, 1.38, 9.31], [4.08, 6.45, 9.53], [3.6, 2.84, 9.74], [2.0, 6.29, 9.74], [-0.09, 6.16, 9.94], [2.17, 4.26, 10.3], [1.66, 0.64, 10.53], [0.09, 4.14, 10.5], [5.01, 4.03, 10.74], [0.2, 2.1, 10.99], [3.11, 1.78, 11.53], [2.12, 6.92, 11.76], [-1.97, 6.62, 12.31], [0.24, 4.68, 12.54], [-0.28, 1.05, 12.77], [-1.85, 4.55, 12.77], [3.07, 4.43, 12.97], [5.32, 2.52, 13.32], [1.65, 5.9, 13.54], [3.23, 2.41, 13.54], [1.14, 2.27, 13.76], [3.36, 0.35, 14.04], [6.28, 0.0, 14.55], [-1.72, 5.17, 14.79], [1.19, 4.86, 15.31], [3.39, 2.95, 15.57], [-0.26, 6.31, 15.8], [1.31, 2.81, 15.8], [-0.77, 2.67, 16.01], [1.48, 0.79, 16.34], [4.81, 4.14, 16.58], [6.41, 0.63, 16.56], [4.32, 0.53, 16.81], [3.36, 5.57, 17.1], [-0.71, 5.26, 17.55], [1.48, 3.49, 17.81], [4.06, 3.33, 29.5], [1.79, 5.34, 29.32], [5.38, 1.79, 29.36], [3.87, 5.45, 29.49], [-1.14, 5.54, 28.89], [-0.18, 0.44, 28.72], [0.36, 4.03, 28.74], [1.9, 0.62, 28.68], [3.96, 0.61, 28.35], [1.82, 2.65, 28.16], [-1.07, 2.95, 27.65], [3.68, 4.82, 27.33], [0.8, 5.09, 26.81], [1.77, 0.03, 26.53], [2.24, 3.63, 26.35], [3.84, 0.17, 26.33], [5.93, 0.33, 26.15], [3.68, 2.2, 25.77], [4.17, 5.84, 25.56], [5.75, 2.36, 25.59], [0.81, 2.46, 25.35], [-1.39, 4.39, 25.07], [2.71, 4.7, 24.59], [0.55, 6.56, 24.33], [-2.38, 6.85, 23.79], [5.6, 1.81, 23.55], [-0.91, 5.44, 23.31], [0.66, 1.93, 23.32], [2.75, 2.06, 23.12], [0.52, 3.96, 22.78], [4.18, 0.59, 22.56], [2.6, 4.08, 22.56], [4.68, 4.21, 22.33], [2.46, 6.14, 22.05], [-0.46, 6.49, 21.54], [0.54, 1.33, 21.29], [4.63, 1.62, 20.79], [2.44, 3.55, 20.54], [6.09, 0.18, 20.3], [4.51, 3.67, 20.3], [-0.42, 3.84, 20.08], [4.33, 5.7, 19.75], [1.02, 2.37, 19.52], [-0.58, 5.89, 19.54], [1.51, 5.98, 19.25], [2.46, 0.93, 18.96], [-0.46, 1.24, 18.56], [4.31, 3.02, 18.29]], "largest_force_eV_per_A": 0.054}, "run_times": ["structure search with the learned potential PET-MAD and D3 (96 atoms): 385 s on 16 vCPUs (AMD EPYC).", "r²SCAN+rVV10 relaxation of a slab in our DFT code, 8 runs (48 to 96 atoms): 47 to 361 s each on 16 vCPUs (AMD EPYC, Intel Xeon).", "r²SCAN+rVV10 single point of a slab in our DFT code, 8 runs (48 to 96 atoms): 40 to 264 s each on 16 vCPUs (AMD EPYC, Intel Xeon)."]}